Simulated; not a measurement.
{"formula": "Ca2LaNbO6", "space_group": "Pc", "property": "spin–orbit splittings at the band edges", "method": {"name": "r²SCAN with spin–orbit coupling", "program": "dft", "known_error": "In our tests on 11 semiconductors with no atom heavier than tellurium, r²SCAN's split-off energies were typically 5% under the measured ones (in Carrier and Wei, arXiv:cond-mat/0403409), while its gaps are usually too narrow, and its spin splittings have had only one test against measurement (Sakano et al., arXiv:1205.3005)."}, "notes": ["The bands, and so the gap, were made self-consistent with spin–orbit coupling, with no atom moved.", "Coordinates of k are in the reciprocal axes of the conventional cell.", "The remaining notes are on the crystal's structure and ground state.", "In a wide-gap oxide of Ti, V, Nb, Ta, Mo or W, the gap in r²SCAN is typically 0 to 15% below the measured edge of absorption, by our tests."], "structure": {"cell": {"a": 5.658, "b": 5.903, "c": 9.924, "beta": 124.66}, "sites": [["Ca", "2a", 0, 0.1942, 0], ["Ca", "2a", 0.2284, 0.2478, 0.7461], ["La", "2a", 0.461, 0.3036, 0.4913], ["Nb", "2a", 0.7265, 0.2474, 0.2437], ["O", "2a", 0.0674, 0.0676, 0.2998], ["O", "2a", 0.3893, 0.4273, 0.1934], ["O", "2a", 0.4823, 0.0314, 0.6762], ["O", "2a", 0.617, 0.2978, 0.0165], ["O", "2a", 0.8454, 0.1949, 0.4751], ["O", "2a", 0.9694, 0.4706, 0.8139]], "relaxed_in": "r²SCAN", "starting_structure": "a guess, made by putting other elements into another crystal's structure, and relaxing or resizing it with learned potentials"}, "values": {"r²SCAN_gap_without_the_coupling_eV": 3.99, "r²SCAN_gap_with_the_coupling_eV": 3.98, "valence_top_at": "near k = (0.04, 0.5, 0.12)", "conduction_bottom_at": "Γ", "valence_spin_splitting_meV": 0, "conduction_spin_splitting_meV": 0, "conduction_spin_splitting_coefficient_α_eV_Å": "under 0.05"}, "ground_state": {"method": "r²SCAN", "program": "dft", "energy_above_hull_meV_per_atom": 0, "magnetic_order": "none"}, "notes_on_the_results": {"notes": ["Without the coupling, neither edge is a threefold level that lies clear of the other bands, so no split-off energy is given.", "Spins at the valence edge: the band's two branches lie within 1 meV of each other. The edge lies 0.136 Å⁻¹ from the zone-boundary point k = (0, 0.5, 0), where time reversal makes them meet, and 8.2 meV higher than the band there. That is more than the splitting, so the edge has been moved by something else, and no linear coefficient describes it.", "Spins at the conduction edge: the band's two branches lie within 1 meV of each other. Near Γ they have no splitting that is linear in k, or one with a coefficient under 0.05 eV Å. The fit gives about 0.016, which is too small to be resolved here."]}, "run_times": {"this_property": ["r²SCAN+SOC single point with band energies (20 atoms, 36 k-points, with a search for the band edges over many further k-points): 73 s on 16 vCPUs (AMD EPYC)."]}}